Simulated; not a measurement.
{"formula": "RbY(TeO3)2", "space_group": "Pnma", "property": "relaxed structure and ground state", "method": {"name": "PBEsol", "program": "VASP 6.6.1", "in_general": "The crystal is relaxed with density functional theory in VASP, a plane-wave PAW code, using PBEsol, a GGA functional, with spin. DFT starts from a learned potential's guess (PET-MAD or PET-OMat) where that lies near the starting structure, and from the starting structure too where the guess goes far. A few collinear magnetic orders are tried wherever a moment survives, and the relaxation keeps the starting symmetry unless such an order lowers it. All this is at 0 K, for perfectly ordered crystals, without zero-point energy, spin–orbit coupling, a Hubbard U or long-range dispersion forces. VASP gives the energies, forces and stresses, and our own optimiser moves the atoms and the cell, with the stress corrected for the finite cutoff."}, "structure": {"cell": {"a": 13.568, "b": 6.057, "c": 8.708}, "sites": [["Rb", "4c", 0.1329, 0.25, 0.0063], ["Y", "4c", 0.4076, 0.25, 0.7877], ["Te", "4c", 0.1923, 0.25, 0.5068], ["Te", "4c", 0.4207, 0.25, 0.2139], ["O", "4c", 0.3275, 0.25, 0.5602], ["O", "4c", 0.4807, 0.25, 0.0194], ["O", "8d", 0.0104, 0.512, 0.8002], ["O", "8d", 0.1986, 0.0115, 0.3695]], "relaxed_in": "PBEsol", "starting_structure": "a measured one from the Crystallography Open Database", "before_relaxation": {"space_group": "Pnma", "cell": {"a": 13.728, "b": 6.041, "c": 8.632}, "sites": [["Rb", "4c", 0.1349, 0.25, 0.0065], ["Y", "4c", 0.4079, 0.25, 0.7876], ["Te", "4c", 0.1952, 0.25, 0.5048], ["Te", "4c", 0.4224, 0.25, 0.2177], ["O", "4c", 0.3275, 0.25, 0.5574], ["O", "4c", 0.4779, 0.25, 0.0215], ["O", "8d", 0.0092, 0.5141, 0.8013], ["O", "8d", 0.1981, 0.0138, 0.3682]]}}, "values": {"volume_Å3_per_atom": 17.89, "density_g_per_cm3": 4.88, "formation_energy_eV_per_atom": -1.928, "band_gap_eV": 2.95, "least_direct_gap_eV": 2.95, "magnetic_order": "none"}, "measured": ["Measured at 298 K: a = 13.728 Å, b = 6.041 Å and c = 8.632 Å (Kim et al., Inorganic Chemistry, 2014; COD 4341955). The relaxed volume is the same. In the measured cell, the relaxed fractional coordinates put every atom within 0.05 Å of its measured place."], "notes_on_the_results": {"notes": ["Relaxed RbY(TeO₃)₂: space group Pnma, 40 atoms in the primitive cell, 17.89 Å³ per atom, 4.88 g/cm³", "Neighbours: Rb has 10 O (8 at 2.92 to 3.11 and 2 at 3.59 Å) [1 more O at 4.18 Å]. Y has 6 O (3 at 2.25 and 3 at 2.26 Å) [YO₆ octahedron]. Te1 and Te2 have 3 O at 1.88 to 1.89 Å [TeO₃ trigonal pyramid]. O1 and O3 have 1 Te at 1.88 to 1.89 Å, 1 Y at 2.25 to 2.26 Å and 2 Rb at 2.92 to 3.11 Å. O2 has 1 Te at 1.88 Å and 1 Y at 2.25 Å. O4 has 1 Te at 1.88 Å, 1 Y at 2.26 Å and 2 Rb at 3.03 and 3.59 Å. The shortest Rb–Te distance is 3.77 Å and Rb–Y 3.93 Å.", "Formation energy: −1.928 eV per atom, from bcc Rb (space group Im-3m), hcp Y (space group P6_3/mmc), trigonal Te (space group P3_121) and O₂ molecules.", "Magnetism: no moments survive from a start with parallel spins.", "Band gap (PBEsol): 2.95 eV, direct, at Γ."]}, "run_times": {"this_calculation": ["The learned potential PET-MAD, first guess at the structure, which DFT may not use (40 atoms): 11 s on 4 vCPUs (Intel Xeon).", "VASP, PBEsol single point, 2 runs (40 atoms): 8.7 min (8 k-points, spin-polarised, light settings) and 25 min (36 k-points) on 32 vCPUs (AMD EPYC).", "The learned potential PET-OMat, finite-difference Hessian to precondition DFT's relaxation (40 atoms): 17 s on 4 vCPUs (AMD EPYC).", "VASP, PBEsol relaxation (40 atoms, 8 k-points, 7 steps): 27 min on 32 vCPUs (Intel Xeon).", "VASP, PBEsol single point with band energies (40 atoms, 12 k-points, bands at 87 k-points): 31 min on 32 vCPUs (AMD EPYC).", "Together these used 48 vCPU-hours."]}}